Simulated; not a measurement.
{"material": "amorphous SiO₂/largely crystalline HfO₂ with an oxide layer of 50% Li and 50% Sn, at 3.6×10¹⁴ cations/cm²", "family": "thinner and thicker dipole layers between amorphous silica and largely crystalline hafnia", "design": {"dopant": "Sn", "codopant": "Li", "share": 50, "cations": 4}, "added_cations_1e14_per_cm2": {"Li": 1.81, "Sn": 1.81}, "method": "Learned potentials made this structure. NEP89 quenched the two films, and PET-MAD relaxed them, and then, with every mass set to 25 u, melted the middle of the stack at 5000 K, held it at 3200 K for 4.5 ps, cooled it to 1400 K in 9 ps and then to 100 K, and relaxed it. r²SCAN at 500 eV (PAW, Γ point, dipole correction) then relaxed it for up to 12 steps, towards 0.12 eV/Å. Atoms tagged 0 stayed where the potentials put them, and those tagged 2 moved as one body. The undoped stacks' and crystalline oxides' values were calculated beforehand in the DFT code, with the same PAW files. A threshold shift is the vacuum step of a blank, which is the same stack with a layer of HfO₂, less this stack's. The blank's layer has as many cations as this one. What HSE06 adds to the blank is taken from a blank with eight. No cell was tested for whether bonds still join the silica to the hafnia.", "check_against_measurements": "At this dose the method failed its check. With La, Al and Y, mean shifts from the blank were 0.165 V off, where predicting no shift gives 0.166, though the three came out in the measured order. From the stack with no layer, which wasn't the check's zero, they were 0.05 V off. The measured values were interpolated or scaled from other doses, and the other elements and quantities are unchecked at this one. No measured shift was compared for Li. No measured shift was compared for Sn.", "limits": "There is no silicon channel, gate metal or fixed charge, and the layer was put at the interface by hand. The potentials have no explicit long-range electrostatics. PET-MAD's energies favour large dipoles more than r²SCAN's do, so it probably exaggerates differences between layers. The slab's free faces can set its gap. The melt's height is fixed by an assumed volume for each oxide, which the added thickness mostly repeats.", "note": "This is one small glass. Its step scatters from glass to glass by 0.6 to 1.2 V, depending on the layer, so only the mean of many is a prediction. A state's shares are as the DFT code divides it among the atoms, and another division would give other shares.", "zero_of_the_shifts": "The blank only adds HfO₂ to HfO₂, which should shift nothing, yet its vacuum step lies 0.21 ± 0.05 V from that of the stack with no layer, for an unknown cause. So the zero of these shifts is unsure by about that much, and those from the blank were mostly more negative than the measured ones.", "threshold_shift_of_all_cells_V": {"mean": -0.306, "standard_error": 0.077, "cells": 124, "mean_from_the_stack_with_no_layer": -0.094}, "r2SCAN": {"vacuum_step_hafnia_less_silica_eV": -0.344, "slab_gap_eV": 3.422, "highest_filled_state_shares": {"Si": 0.02, "O": 0.95, "Hf": 0.03, "Sn": 0.0, "Li": 0.0}, "lowest_empty_state_shares": {"Si": 0.03, "O": 0.58, "Hf": 0.08, "Sn": 0.31, "Li": 0.01}, "threshold_shift_V": -1.188, "largest_force_left_eV_per_angstrom": 0.119, "dopants": {"Li": {"effective_coordination_number": 2.5, "oxygen_bond_angstrom": 1.949, "share_of_its_oxygens_on_Si": 1.0, "share_of_its_oxygens_on_Hf": 0.0}, "Sn": {"effective_coordination_number": 4.4, "oxygen_bond_angstrom": 1.996, "share_of_its_oxygens_on_Si": 0.56, "share_of_its_oxygens_on_Hf": 0.56}}, "Si_O_Si_bridges": 44, "oxygens_on_one_Si": 8, "O_O_bonds": 0}, "structure_from_the_learned_potentials": {"cell_angstrom": [10.5, 10.5, 27.0], "elements": "Si O O Si O O O O O O O O O O Si O O O O Si O Si O Si O O O Si O O Si O Si Si O O O O O Si O O Si Si Si Si Si O O O O O O Si Si O O O Si Si Si Si O O O O O O Si Si O O O O Hf O O Hf Hf O O Hf O O O O O Hf Hf O O Hf Hf O O Hf O O O O O Hf O O O Hf Hf Hf O O Hf O O O Hf O O O O O O O O Hf O Hf Hf Hf Hf O O O O O O O O Hf Hf Hf Hf O O O Sn O O O Li Sn O O Li", "tags": "100111110011010010000000101011011001100100010100000110010011110011111001221221222221111112221121211121212221121212221122112211212111221212221111111111111", "positions_angstrom": [[5.891, 4.982, 9.597], [6.033, 1.217, 6.119], [3.886, 8.082, 8.435], [3.577, 5.23, 11.625], [1.962, 1.744, 12.471], [10.322, 6.672, 11.413], [10.299, 0.659, 9.359], [6.26, 3.36, 9.755], [4.447, 2.524, 7.846], [1.002, 2.716, 5.083], [3.721, 3.605, 11.883], [8.111, 9.833, 10.028], [8.086, 0.843, 7.805], [1.459, 7.653, 9.558], [3.244, 1.565, 8.376], [6.092, 9.52, 7.652], [2.147, 5.444, 10.909], [9.304, 9.105, 7.854], [6.905, 5.936, 5.848], [1.547, 9.244, 5.686], [5.449, 5.414, 8.098], [9.769, 4.477, 8.315], [0.288, 3.91, 7.215], [2.596, 6.413, 5.809], [1.575, 9.615, 12.896], [10.462, 9.365, 5.407], [8.06, 7.931, 11.926], [6.982, 0.121, 6.822], [3.599, 6.313, 12.823], [4.774, 5.572, 10.578], [2.14, 1.703, 5.697], [8.182, 3.203, 11.726], [9.196, 6.941, 12.548], [4.805, 9.402, 8.623], [7.857, 9.764, 5.753], [8.968, 3.357, 9.166], [8.588, 5.676, 13.263], [8.753, 5.523, 7.625], [1.642, 5.239, 5.211], [3.267, 2.074, 11.537], [5.622, 3.816, 5.947], [9.032, 7.354, 5.79], [8.516, 5.862, 6.061], [8.086, 9.514, 11.6], [4.952, 2.414, 6.295], [4.432, 7.475, 13.67], [9.152, 8.893, 6.219], [4.192, 6.049, 5.79], [2.104, 0.169, 5.145], [2.278, 7.878, 5.104], [9.487, 4.816, 5.2], [2.828, 1.948, 9.909], [10.043, 7.852, 13.642], [5.515, 5.344, 6.462], [2.284, 7.912, 8.187], [5.186, 9.518, 10.186], [2.138, 6.531, 7.364], [2.01, 1.713, 7.333], [9.023, 10.397, 8.818], [0.04, 9.361, 13.344], [0.924, 6.298, 10.32], [7.789, 3.739, 10.287], [3.814, 0.082, 8.213], [1.738, 9.137, 7.29], [0.217, 5.282, 9.302], [6.749, 10.22, 12.192], [7.426, 5.365, 10.119], [4.382, 0.91, 11.826], [5.191, 9.982, 11.752], [0.465, 4.179, 5.625], [3.65, 2.209, 5.348], [4.617, 8.79, 12.686], [7.321, 10.145, 21.851], [2.073, 3.134, 21.868], [7.517, 8.376, 17.817], [2.073, 10.139, 21.856], [4.516, 6.631, 21.917], [2.312, 8.329, 17.809], [5.946, 3.134, 20.377], [9.76, 3.138, 21.914], [7.32, 3.141, 21.844], [0.7, 10.139, 20.384], [9.762, 6.641, 21.908], [6.344, 3.271, 14.391], [6.263, 3.193, 18.139], [3.503, 6.746, 17.643], [1.065, 3.074, 18.187], [5.39, 3.341, 16.191], [7.721, 4.941, 17.843], [2.073, 6.641, 21.867], [4.517, 3.129, 21.912], [0.702, 3.14, 20.393], [2.541, 4.806, 17.589], [3.624, 2.869, 17.501], [10.086, 4.889, 20.099], [5.029, 10.157, 16.332], [2.109, 8.387, 19.905], [6.48, 5.026, 16.293], [6.133, 10.143, 18.248], [9.093, 5.019, 16.257], [7.357, 8.388, 19.9], [10.218, 6.656, 16.701], [10.084, 8.39, 20.093], [8.649, 10.083, 18.134], [2.112, 4.891, 19.912], [8.615, 8.389, 21.482], [3.365, 1.382, 21.49], [7.624, 1.391, 17.799], [3.967, 4.838, 16.072], [7.359, 4.897, 19.896], [2.294, 1.444, 17.78], [4.516, 10.131, 21.915], [8.978, 8.332, 16.308], [9.762, 10.139, 21.908], [8.612, 1.389, 21.479], [7.356, 1.39, 19.893], [3.806, 7.977, 15.121], [6.217, 6.676, 18.21], [10.085, 1.392, 20.095], [4.829, 1.382, 20.093], [3.821, 0.558, 14.956], [5.705, 6.677, 14.253], [4.834, 4.885, 20.102], [3.365, 8.381, 21.49], [6.161, 1.322, 16.31], [5.132, 6.612, 16.223], [8.612, 4.889, 21.482], [10.086, 10.007, 16.664], [5.947, 10.135, 20.382], [1.083, 4.93, 16.298], [6.15, 8.497, 16.291], [1.004, 6.64, 18.292], [2.109, 1.394, 19.905], [4.833, 8.383, 20.099], [8.779, 3.18, 17.948], [7.322, 6.64, 21.861], [0.943, 10.206, 18.222], [0.703, 6.64, 20.39], [5.952, 6.635, 20.387], [3.368, 4.882, 21.495], [10.161, 3.208, 16.357], [1.007, 8.341, 16.347], [3.43, 10.084, 17.552], [8.806, 6.677, 18.17], [2.019, 0.658, 14.201], [1.371, 1.595, 15.961], [9.182, 1.314, 16.451], [0.029, 10.336, 14.644], [0.348, 0.751, 11.173], [8.04, 3.831, 13.635], [9.639, 3.099, 14.45], [9.519, 10.059, 12.231], [0.33, 1.984, 8.304]]}, "structure_after_r2SCAN": {"cell_angstrom": [10.5, 10.5, 27.0], "elements": "Si O O Si O O O O O O O O O O Si O O O O Si O Si O Si O O O Si O O Si O Si Si O O O O O Si O O Si Si Si Si Si O O O O O O Si Si O O O Si Si Si Si O O O O O O Si Si O O O O Hf O O Hf Hf O O Hf O O O O O Hf Hf O O Hf Hf O O Hf O O O O O Hf O O O Hf Hf Hf O O Hf O O O Hf O O O O O O O O Hf O Hf Hf Hf Hf O O O O O O O O Hf Hf Hf Hf O O O Sn O O O Li Sn O O Li", "tags": "100111110011010010000000101011011001100100010100000110010011110011111001221221222221111112221121211121212221121212221122112211212111221212221111111111111", "positions_angstrom": [[5.905, 4.945, 9.581], [6.033, 1.217, 6.119], [3.886, 8.082, 8.435], [3.58, 5.236, 11.599], [1.964, 1.69, 12.36], [10.34, 6.699, 11.366], [10.317, 0.64, 9.336], [6.254, 3.314, 9.692], [4.447, 2.524, 7.846], [1.002, 2.716, 5.083], [3.689, 3.614, 11.875], [8.051, 9.879, 9.976], [8.086, 0.843, 7.805], [1.443, 7.662, 9.54], [3.244, 1.565, 8.376], [6.092, 9.52, 7.652], [2.176, 5.459, 10.842], [9.304, 9.105, 7.854], [6.905, 5.936, 5.848], [1.547, 9.244, 5.686], [5.449, 5.414, 8.098], [9.769, 4.477, 8.315], [0.288, 3.91, 7.215], [2.596, 6.413, 5.809], [1.594, 9.507, 12.687], [10.462, 9.365, 5.407], [8.037, 7.907, 11.792], [6.982, 0.121, 6.822], [3.563, 6.33, 12.782], [4.81, 5.536, 10.584], [2.14, 1.703, 5.697], [8.242, 3.077, 11.601], [9.162, 6.933, 12.448], [4.805, 9.402, 8.623], [7.857, 9.764, 5.753], [8.97, 3.304, 9.077], [8.529, 5.649, 13.08], [8.753, 5.523, 7.625], [1.642, 5.239, 5.211], [3.274, 2.092, 11.483], [5.622, 3.816, 5.947], [9.032, 7.354, 5.79], [8.516, 5.862, 6.061], [8.063, 9.498, 11.527], [4.952, 2.414, 6.295], [4.407, 7.53, 13.56], [9.152, 8.893, 6.219], [4.192, 6.049, 5.79], [2.104, 0.169, 5.145], [2.278, 7.878, 5.104], [9.487, 4.816, 5.2], [2.805, 1.984, 9.877], [10.003, 7.833, 13.565], [5.515, 5.344, 6.462], [2.284, 7.912, 8.187], [5.224, 9.522, 10.16], [2.138, 6.531, 7.364], [2.01, 1.713, 7.333], [9.025, 10.404, 8.803], [0.066, 9.306, 13.183], [0.933, 6.299, 10.289], [7.795, 3.658, 10.202], [3.814, 0.082, 8.213], [1.738, 9.137, 7.29], [0.214, 5.251, 9.316], [6.749, 10.192, 12.189], [7.45, 5.292, 10.081], [4.423, 0.96, 11.73], [5.196, 10.017, 11.706], [0.465, 4.179, 5.625], [3.65, 2.209, 5.348], [4.514, 8.847, 12.581], [7.529, 10.262, 21.554], [2.281, 3.251, 21.571], [7.712, 8.507, 17.523], [2.282, 10.255, 21.559], [4.725, 6.748, 21.62], [2.524, 8.416, 17.493], [6.154, 3.251, 20.08], [9.969, 3.255, 21.617], [7.529, 3.258, 21.547], [0.909, 10.256, 20.088], [9.97, 6.758, 21.611], [6.399, 3.306, 14.115], [6.444, 3.304, 17.857], [3.705, 6.815, 17.457], [1.262, 3.187, 17.887], [5.525, 3.436, 15.947], [7.913, 5.062, 17.545], [2.281, 6.758, 21.57], [4.725, 3.246, 21.615], [0.911, 3.257, 20.096], [2.69, 4.912, 17.318], [3.795, 2.933, 17.173], [10.294, 5.006, 19.802], [5.214, 10.258, 16.076], [2.318, 8.503, 19.608], [6.657, 5.107, 15.997], [6.336, 10.258, 17.953], [9.284, 5.127, 15.966], [7.566, 8.505, 19.603], [10.393, 6.79, 16.383], [10.292, 8.507, 19.796], [8.843, 10.214, 17.891], [2.32, 5.008, 19.615], [8.824, 8.506, 21.185], [3.573, 1.498, 21.193], [7.788, 1.504, 17.514], [4.129, 4.953, 15.83], [7.567, 5.013, 19.598], [2.49, 1.512, 17.52], [4.724, 10.248, 21.618], [9.152, 8.491, 16.047], [9.97, 10.256, 21.61], [8.82, 1.506, 21.182], [7.564, 1.506, 19.596], [3.842, 8.022, 15.034], [6.43, 6.784, 17.913], [10.293, 1.509, 19.798], [5.038, 1.499, 19.796], [3.927, 0.541, 14.687], [5.759, 6.807, 14.032], [5.043, 5.002, 19.805], [3.573, 8.498, 21.193], [6.311, 1.426, 16.033], [5.306, 6.691, 16.026], [8.821, 5.006, 21.185], [10.266, 10.159, 16.442], [6.155, 10.252, 20.085], [1.269, 5.035, 15.994], [6.315, 8.602, 16.008], [1.195, 6.747, 17.969], [2.317, 1.51, 19.608], [5.041, 8.5, 19.802], [8.964, 3.301, 17.669], [7.531, 6.757, 21.564], [1.148, 10.304, 17.96], [0.912, 6.756, 20.093], [6.16, 6.752, 20.09], [3.576, 4.999, 21.198], [10.344, 3.324, 16.113], [1.186, 8.483, 16.055], [3.631, 10.19, 17.312], [9.002, 6.8, 17.856], [2.096, 0.549, 14.015], [1.487, 1.55, 15.742], [9.315, 1.434, 16.171], [0.101, 10.381, 14.397], [0.454, 0.647, 11.102], [8.151, 3.774, 13.467], [9.831, 3.161, 14.192], [9.524, 9.999, 12.1], [0.333, 2.018, 8.338]]}, "run_times": ["melt and quench of 2 cells with the learned potential PET-MAD, 64 runs (153 atoms): 2,410 to 6,810 s each on 4 vCPUs (AMD EPYC, Intel Xeon).", "r²SCAN relaxation, 128 runs (153 atoms): 100 to 807 s each on 16 vCPUs (AMD EPYC, Intel Xeon).", "HSE06 single point, 4 runs (153 atoms): 536 to 932 s each on 16 vCPUs (AMD EPYC, Intel Xeon)."]}